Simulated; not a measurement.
{"formula": "Zr2PdZn6", "space_group": "P-3m1", "property": "orbital make-up of the electronic states", "method": {"name": "r²SCAN, with Löwdin's projections of the states", "program": "our DFT code", "known_error": "In our tests on 61 crystals, our DFT code and VASP agreed within 0.05 eV on a centre and 1 point on a share nine times in ten, but another choice of orbitals often changes a share by 10 to 60% of itself, and typically moves a centre by 0.1 eV, or by 0.3 for an early metal's d and 0.7 for a metal's p."}, "notes": ["Our DFT code projects the states on free atoms' orbitals, made orthogonal by Löwdin's method, and our own script averages over energy, so counts and shares are approximate.", "A shell's centre is the mean energy of the middle 80% of its filled states, over all its element's atoms, and its marks are the means around their 10% and 90% points. Its count includes its share of the bonds, so a formally empty shell has one too.", "In our tests against measurement (in arXiv:1505.05245 and arXiv:2007.11150), r²SCAN put the d states of Zn and Cd 1.6 to 3.2 eV too high.", "Energies are from the Fermi level, and states are counted down to −12 eV, or −17 for Zr 4d and Zn 3d. A shell may have gaps between its marks, so its centre is a mean and needn't be a level. Weight in a distant band can pull a mark far out, and the centre too.", "Densities of states are of both spins, and are converged to about 5%, except beside narrow peaks and in dips. Those at the Fermi level are averaged over about 0.1 eV, so beside a steep edge they take in its tail.", "The rest of the states lies in shells that aren't named, such as most elements' outer s, or in no orbital, as between the atoms. Most metals' empty p shells aren't projected on, so their neighbours' counts and shares take in part of that weight."], "structure": {"cell": {"a": 5.504, "c": 5.495}, "sites": [["Zr", "2d", "1/3", "2/3", 0.146], ["Pd", "1a", 0, 0, 0], ["Zn", "6i", 0.1798, 0.8202, 0.6704]], "relaxed_in": "r²SCAN", "starting_structure": "a calculated one from the Alexandria database"}, "values": {"filled_shells": {"Zr 4d": {"electrons_per_atom": 3.6, "centre_eV": -1.74, "lower_mark_eV": -5.6, "upper_mark_eV": -0.3}, "Pd 4d": {"electrons_per_atom": 9.4, "centre_eV": -3.53, "lower_mark_eV": -5.3, "upper_mark_eV": -2.3}, "Zn 3d": {"electrons_per_atom": 10.0, "centre_eV": -7.52, "lower_mark_eV": -8.1, "upper_mark_eV": -7.0}}, "states_at_the_fermi_level_per_eV_per_atom": 0.5, "mean_states_per_eV_per_atom_in_ranges_from_the_fermi_level": {"−1.5 to 0 eV": 0.53, "−0.3 to 0 eV": 0.47, "0 to 0.3 eV": 0.55, "0 to 1.5 eV": 0.45}, "shares_at_the_fermi_level_percent": {"Zr 4d": 57, "Pd 4d": 8, "Zn 3d": 2, "the rest": 34}, "states_at_the_fermi_level_per_eV_per_atom_of_its_element": {"Zr 4d": 1.29, "Pd 4d": 0.34, "Zn 3d": 0.013}}, "ground_state": {"method": "r²SCAN", "program": "our DFT code", "energy_above_hull_meV_per_atom": 66, "magnetic_order": "none"}, "notes_on_the_results": {"notes": ["Within 1.5 eV of the Fermi level the density of states, per eV and atom and averaged over about 0.1 eV, is highest (0.68) at −0.70 eV. It stays above half of that from −1.88 to +0.93 eV, which reaches beyond those 1.5 eV. Within 1.5 eV of the Fermi level it is lowest (0.25) at +1.20 eV."]}, "run_times": {"this_property": ["Our DFT code, r²SCAN single point with density of states (9 atoms, 448 k-points, 2,352-point k-mesh for the density of states): 16 s on 16 vCPUs (AMD EPYC)."]}}